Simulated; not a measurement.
{"formula": "Nb3AsP6O24", "space_group": "R3", "property": "refractive index and optical absorption", "method": {"name": "r²SCAN by independent particles, moved to HSE06's gap, without excitons, local fields, phonons or spin–orbit coupling", "program": "dft", "known_error": "In our tests on 54 crystals with direct gaps over 1.2 eV, it missed the refractive index measured below the gap by 3% on average, while Abbe numbers were about a quarter too high, and absorption near the edge was often only half the measured."}, "notes": ["The onsets share the error of HSE06's gap. In our tests on 25 oxides of early transition metals to which it gave 2 to 4 eV, HSE06 missed the measured gap, mostly an edge of absorption, by 0.4 eV on average, and was usually too wide.", "Coordinates of k are in the reciprocal axes of the conventional cell.", "The remaining notes are on the crystal's structure and ground state.", "The gap in r²SCAN is typically 20 to 30% too narrow, by our tests."], "values": {"refractive_index_at_long_wavelengths": 1.85, "electronic_permittivity": 3.42, "refractive_index_at_589_nm": 1.91, "refractive_index_at_589_nm_by_polarisation": {"across c": 1.92, "along c": 1.9}, "birefringence_at_long_wavelengths": 0.017, "birefringence_at_589_nm": 0.02, "abbe_number": 17, "onset_of_direct_absorption_at_1_per_μm_eV": 3.21, "onset_above_band_gap_eV": 0.04, "onset_of_direct_absorption_at_10_per_μm_eV": 3.83, "direct_absorption_at_589_nm_per_μm": 0, "efficiency_of_an_ideal_solar_cell_0.5_μm_thick_by_direct_absorption_percent": 2.6}, "structure": {"cell": {"a": 8.66, "c": 22.363}, "sites": [["Nb", "3a", 0, 0, 0], ["Nb", "3a", 0, 0, 0.2161], ["Nb", "3a", 0, 0, 0.4956], ["As", "3a", 0, 0, 0.7098], ["P", "9b", 0.0089, 0.7293, 0.1059], ["P", "9b", 0.0543, 0.3866, 0.2735], ["O", "9b", 0.0207, 0.1952, 0.5493], ["O", "9b", 0.02, 0.8307, 0.1639], ["O", "9b", 0.069, 0.8625, 0.053], ["O", "9b", 0.0799, 0.8396, 0.7645], ["O", "9b", 0.1456, 0.4718, 0.9299], ["O", "9b", 0.1565, 0.6788, 0.113], ["O", "9b", 0.1797, 0.4495, 0.6199], ["O", "9b", 0.1858, 0.4516, 0.3247]], "relaxed_in": "r²SCAN", "starting_structure": "a guess, made by putting other elements into another crystal's structure, and relaxing or resizing it with learned potentials"}, "ground_state": {"method": "r²SCAN", "program": "dft", "energy_above_hull_meV_per_atom": 0, "magnetic_order": "none"}, "notes_on_the_results": {"notes": ["Every transition is moved up by 0.84 eV, which makes the least direct gap 3.17 eV, as in HSE06. That is also its band gap.", "The transition across r²SCAN's least direct gap, at the zone-boundary point k = (0, 0, 1.5), is weak: its Kane energy 2|p|²/m is 0.03 eV, as a mean over polarisations (0.00 across c and 0.08 along c). The first transition at that point whose mean Kane energy is 1 eV or more lies 2.21 eV higher.", "The polarisations' onsets lie close together: their spread, from where one reaches 1 per μm to where all do, is 0.01 eV.", "Up to 10 eV, the mean ε₂, smoothed, has peaks of 0.57 at 3.4 eV, 1.2 at 3.9 eV, 3.8 at 5.2 eV and 3.9 at 6.6 eV.", "Sunlight (AM1.5G) offers 1.1 mA/cm² above the band gap of 3.17 eV, of which a film 500 nm thick on a mirror, with no reflection at its front, absorbs 1.0. With only the radiative loss of a perfect absorber with that gap, a film's efficiency would be 2.6%."]}, "run_times": {"this_property": ["HSE06 single point with band energies (34 atoms, 25 k-points, bands at 4 k-points): 86 s on 16 vCPUs (AMD EPYC).", "r²SCAN single point with independent-particle optics, 2 runs (34 atoms, 50 k-points): 23 s (1 k-point for the optics, 64 empty bands) and 4.3 min (118 empty bands) on 16 vCPUs (AMD EPYC).", "Together these used 98 vCPU-minutes."]}}